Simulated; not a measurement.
{"formula": "Mg2SiO4", "space_group": "Pnma", "property": "point defect", "of": {"defect": "interstitial Si"}, "method": {"name": "DD-RSH-CAM supercell at one k-point, with the atoms held where r²SCAN left them after a search in PBEsol, and corrected for its size", "program": "VASP 6.6.1, with our DFT code for the band gap and the permittivities, and pydefect 0.10.1 for the correction", "known_error": "This sort of defect wasn't checked systematically, but donors' levels deeper than 0.1 eV were 0.4 eV from measured ones on average, and anion vacancies' 0.2 eV."}, "notes": ["Charges from +4 to 0 were calculated, in a supercell of 112 atoms whose images lie 11.2 Å apart. There, at one mean-value k-point, away from Γ, VASP relaxed 19 defect structures with PBEsol, and then, with r²SCAN, the best at each charge that the defect held. A relaxation stops, often at its first step in the second functional, once it is predicted to gain under 4 meV more in the first or 8 meV in the second, and that gain is counted. One that runs out of steps may have up to 50 meV left. The size correction (after Kumagai and Oba) uses a static permittivity of 6.7 to 7.2 by axis.", "Each charge's spin was chosen in PBEsol, at a k-point that splits degenerate levels, so a higher one may be the true one. Only its likeliest places were calculated, so a lower one may have been missed. Only the nearest neighbours are listed, so longer bonds may be left out.", "In our tests on nine oxides of Zn, Cd or main-group metals, DD-RSH-CAM's gap was always wider than the measured one, by 0.7 eV on average. So this gap may be too wide, and levels may lie nearer one edge or both than is given.", "The remaining notes are on the crystal's structure and ground state.", "The gap in r²SCAN is typically 20 to 30% too narrow, by our tests."], "caution": "Some of these results are doubtful; see the notes after them.", "values": {"host_band_gap_eV": 9.11, "stable_charges": [4, 2, 1, 0], "further_charges_may_be_stable": true, "transition_levels": [{"charges": "+4/+2", "above_valence_band_eV": 4.86, "below_conduction_band_eV": 4.26}, {"charges": "+2/+1", "above_valence_band_eV": 6.6, "below_conduction_band_eV": 2.51}, {"charges": "+1/0", "above_valence_band_eV": 6.89, "below_conduction_band_eV": 2.22}]}, "structure": {"cell": {"a": 10.184, "b": 5.974, "c": 4.752}, "sites": [["Mg", "4a", 0, 0, 0], ["Mg", "4c", 0.2232, 0.25, 0.4913], ["Si", "4c", 0.4062, 0.25, 0.9259], ["O", "4c", 0.0535, 0.25, 0.7221], ["O", "4c", 0.4085, 0.25, 0.2659], ["O", "8d", 0.163, 0.5326, 0.2764]], "relaxed_in": "r²SCAN", "starting_structure": "a measured one from the Crystallography Open Database"}, "ground_state": {"method": "r²SCAN", "program": "our DFT code", "energy_above_hull_meV_per_atom": 0, "magnetic_order": "none"}, "notes_on_the_results": {"notes": ["VASP then ran DD-RSH-CAM on five of the defect's structures and on the perfect cell, with the atoms held. Those are the states that were stable in r²SCAN or might become so, and the hybrid hasn't tested any other charge. The valence-band top is the perfect cell's highest level, moved by r²SCAN's step from its k-point to the true top, and the gap of 9.1 eV is DD-RSH-CAM's by our DFT code. DD-RSH-CAM's share of exact exchange falls from 100% at short range to 37% at long range, which is the inverse of the crystal's electronic permittivity, and is half way between at 0.3 Å.", "As the Fermi level rises through the gap, the defect's charge goes from +4 to +2, then +1, then 0. (+4/+2) lies 4.86 eV above the valence-band top and 4.26 eV below the conduction-band bottom. It takes more than one electron at once, but there the charge +3 lies 0.06 eV higher, so near that a negative U isn't shown. (+2/+1) lies 6.60 eV above the valence-band top and 2.51 eV below the conduction-band bottom. (+1/0) lies 6.89 eV above the valence-band top and 2.22 eV below the conduction-band bottom. No negative state was found to be stable in the gap.", "Counting from the valence-band top, the study from r²SCAN's energies, in HSE06's gap of 6.7 eV, has (+4/+3) at 3.01 eV; (+3/+2) at 3.09 eV; (+2/+1) at 4.79 eV; (+1/0) at 5.00 eV. That puts (+4/+3) 3.69 eV, (+3/+2) 3.61 eV, (+2/+1) 1.91 eV and (+1/0) 1.70 eV below HSE06's conduction-band bottom.", "At a charge of +2, it has 4 O at 1.79 to 1.92 Å, and one Mg atom has moved 1.3 Å away from it. At a charge of +1, with one unpaired electron and 51% of the atoms' spin on one Si, it has 3 O at 1.85 to 2.05 Å, and one Mg atom has moved 1.1 Å away from it. At a charge of 0, it has 2 O at 1.81 to 1.93 Å. At a charge of +4, it has 4 O at 1.63 to 1.66 Å, and one Mg atom has moved 1.6 Å away from it.", "At a charge of 0, DD-RSH-CAM leaves a force of 0.8 eV/Å, net of any in the perfect cell, on an atom, so that state might gain up to some tenths of an eV by relaxing.", "No run was made at a negative charge, since the search stops where PBEsol shows no level of the defect's own for more electrons, so such a state isn't ruled out.", "The remaining notes are on the crystal's structure and ground state.", "Only estimates put some other structures of this formula higher, so one may still be lower. They rest partly on a stored DFT result in ABINIT's r²SCAN, shifted by a fit to the scale of our DFT code's r²SCAN, and partly on structures that a learned potential relaxed, and DFT didn't."]}, "run_times": {"this_property": ["Our DFT code, r²SCAN DFPT permittivity and Born charges with their ground state (28 atoms, 36 k-points, further k-points of its own for the field's response): 21 s on 16 vCPUs (AMD EPYC).", "Our DFT code, RPA@r²SCAN dielectric matrix at one q-point with its ground state (28 atoms, 2 k-points, 1,206 empty bands, 150 eV screening cutoff): 28 s on 16 vCPUs (AMD EPYC).", "Our DFT code, DD-RSH-CAM single point (28 atoms, 16 k-points): 45 s on 16 vCPUs (AMD EPYC).", "Our DFT code, r²SCAN single point (28 atoms, 36 k-points): 11 s on 4 vCPUs (AMD EPYC).", "Our DFT code, HSE06 single point (28 atoms, 16 k-points): 35 s on 16 vCPUs (AMD EPYC).", "Our DFT code, r²SCAN single point with band energies (28 atoms, 90 k-points, bands at 4 k-points): 19 s on 4 vCPUs (AMD EPYC).", "Our DFT code, r²SCAN DFPT Γ-point phonons, permittivity and Born charges with their ground state (28 atoms, 36 k-points, further k-points of its own for the field's response): 73 s on 16 vCPUs (Intel Xeon).", "pydefect, finite-size charge corrections, 22 runs: 2 to 3 s each on 4 vCPUs (AMD EPYC), summing to 58 s.", "Its runs, timed or not, include those on the perfect crystal, and the semilocal search for the defect's structures."]}}